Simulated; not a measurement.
{"defect": "a vacancy of O", "passivant": "S", "place": "0.2 Å into the monoclinic HfO₂ from interface 1, monoclinic HfO₂(001) under amorphous SiO₂", "stack": "monoclinic HfO₂(001) on amorphous SiO₂", "series": ["the passivants of one O vacancy (at O227, a vacancy of O) in a stack of monoclinic HfO₂(001) on amorphous SiO₂, by the passivant"], "model": "The clean cell has 267 atoms and is 11.5 × 11.6 Å in the plane. It repeats 13 Å of monoclinic HfO₂ and 14 Å of amorphous SiO₂, with no vacuum. The periodic stack has 13 Å of monoclinic HfO₂(001), at its own lattice, and 14 Å of amorphous SiO₂, with two abrupt interfaces and no hydrogen. The glass was melted and quenched between the crystal's faces, with springs to keep the crystal whole, on the learned potential NEP89, and then annealed on the learned potential PET-MAD, while a restraint kept the layers from polarising along the normal. This one was chosen from 8 that r²SCAN relaxed, by their energies, gaps, built-in fields and odd coordinations. r²SCAN aged it by keeping whichever of 377 local disturbances lowered it, and relaxed its atoms and its period. It is one model of many possible local structures.", "method": "Plane-wave PAW DFT in our DFT code, with waves that fade out about a cutoff of 510 eV and end at 561, the one k-point (¼, ¼, ¼) and 0.01 eV of Gaussian smearing. The meta-GGA r²SCAN and the screened hybrid HSE06 each relaxed all the atoms, at a fixed lattice. The learned potential PET-MAD, which knows no charge, relaxed 44 starts of the bare defect and 46 with the passivant, and proposed their forms. Rough neutral single points, and then the relaxed states' orbitals, suggested which charges could be stable with the Fermi level between about -0.5 and 6.9 eV on HSE06's scale below. No charge past ±4 was tried, nor past ±2 in a cell that differs from the clean one only by an O atom or an added H. This case is an exception, as its search went on to +6. r²SCAN relaxed the likeliest forms, and any that were built by rule, with the charge +2, +1, 0, −1 or −2 when bare and +6, +5, +4, +3, +2, +1 or 0 with the passivant. In each charge that the bare defect or the passivated one held, it also relaxed any new form among the lowest two that another learned potential found from those forms and 32 or more distortions. For the bare and the passivated defect that search had two rounds, whose starts and forms are counted together, repeats included. The second had more and other distortions, and handed up to twice as many forms to r²SCAN. There were also starts with the guest bonded to nearby O atoms, as nitrite, sulfite or selenite, and with any H of its own as a proton beside it. At the last, one or more charges were also relaxed from the next charge's atoms. In the end each charge's Gaussian was moved across the layers from the defect's centre, by its fitted dipole over that charge and by 4 Å at most. The dipole was fitted again there, and that correction is the one used unless it gave a lower energy. The forms were then ranked again. HSE06 relaxed the lowest of them, and further starts. Each charge's lowest state was then solved again with a free spin and a search for lower electronic states. A charge counts only if it stays at the defect, and its periodic images are removed by this study's own solution of Komsa and Pasquarello's model for layered dielectrics. The single points are only of the charges that HSE06 holds. So small a cell can't show a shallow level. A layer's band edges are calculated apart, in the same functional on a k-mesh, and lined up by the potential at its inner atoms. They are the bulk material's, and lack a thin layer's confinement, though a monolayer's are those of the lone sheet. A crystal's have r²SCAN's shift from spin–orbit coupling, which nothing else has, and a glass's lie in the tails of its bands. No energy has vibrations or temperature.", "known_errors": "Against 10 measured activation energies of H₂'s reaction with dangling bonds and of the H's loss, with zero-point terms, HSE06 was 0.35 eV off on average (16% of their size). That missed our marks, but beat predicting no change between like cases. The others' mean misses were: HISS 0.36 eV (17%), r²SCAN 0.39 eV (18%). At the Si and Ge of a channel, its barriers counted from H₂ in the gas were on average 0.33 eV too low (21%), and its energies to free an H atom 0.48 eV too high (18%). Some of the measured barriers count from H₂ dissolved in the oxide, which could move that first error by 0.1 eV (6%) either way. Those are all in Si, SiGe, SiC or SiO₂, and no other material's, passivant's or step's energy was checked. r²SCAN's anharmonic X–H stretches were on average 2.6% from 12 measured ones, some of them on free surfaces. That failed our check, as it did no better between like cases than predicting no change. Against 10 measured levels of dangling bonds at Si and SiC under SiO₂, HSE06 was 0.58 eV off on average (28% of the gap). That failed our check, as it did no better between like cases than predicting no change. On Si its +1/0 levels were on average 0.31 eV too low (28%), and its 0/−1 levels 0.13 eV too high (12%). On SiC those of a C adatom over a second-layer C, which may not be the measured centre, were 2.01 eV too high (62%). Against 46 measured levels of main-group defects in bulk crystals, placed in the middle of such stacks' channels, HSE06 gave a value for 43, and was 0.13 eV off on average (7% of the gap). That missed our marks, but beat predicting no change between like cases. Against 24 measured levels of transition metals placed likewise, HSE06 was 0.18 eV off on average (13% of the gap). That passed our check. Against 9 measured levels in insulators, which are less surely assigned, HSE06 gave a value for 7, and was 0.54 eV off on average (8% of the insulator's calculated gap), mostly too low. That missed our marks, but beat predicting no change between like cases. Against 36 measured valence offsets at insulators, HSE06 was 0.73 eV off on average (36% of their size), mostly too low. That missed our marks, but beat predicting no change between like cases. HSE06's isotropic hyperfine couplings were a median of 22% from 9 measured ones. That missed our marks, but beat predicting no change between like cases. This stack's HSE06 barrier for holes from monoclinic HfO₂ into amorphous SiO₂, as a mean over its interfaces, is 0.44 eV (43%) under the median of 2 laboratories' measurements. A 4×4 k-mesh moved r²SCAN's formation energies of seven defects by up to 0.03 eV (about 1%) in a stack on Si that is 12 Å wide, and a Si vacancy's by 0.18 eV (about 5%) in one of 11 Å. The search for forms had one round unless the method says two, and it can miss a lower one, above all in a glass. After one round, a harder search put some charge over 0.1 eV lower in r²SCAN in 18 of 70 random defects, by 0.55 eV on average (19% of those formation energies) and up to 1.3. After two, a third round did so in 8 of 50 others, by 0.47 eV on average (23% of those formation energies) and up to 1.0. A state with fewer than two unpaired electrons had our DFT code's light search for lower electronic states, and its standard one lowered none of 180 such states. In 139 defects, VASP's r²SCAN levels on the same structures differed by 0.02 eV on average (0.8% of the first layer's HSE06 gap). In 73 cases drawn at random, a wider search from another seed found a passivated form over 0.1 eV lower in r²SCAN for 21, by up to 3.44 eV (74% of its binding energy). In 69 cases, VASP's r²SCAN binding energy on the same structures differed by 0.03 eV on average (0.5%).", "notes": ["In HSE06's charge +6 the passivant has left the vacancy's neighbours, and bonds only to O266 and O130. The vacancy has itself moved or spread, so that charge's energies and levels include a rearrangement, which the bare defect's may lack. ", "In HSE06's charge +5 the passivant has left the vacancy's neighbours, and bonds only to O266 and O130. The vacancy has itself moved or spread, so that charge's energies and levels include a rearrangement, which the bare defect's may lack. ", "In HSE06's charge +4 the passivant has left the vacancy's neighbours, and bonds only to O266. The vacancy has itself moved or spread, so that charge's energies and levels include a rearrangement, which the bare defect's may lack. ", "In HSE06's charge +3 the passivant has left the vacancy's neighbours, and bonds only to O266. The vacancy has itself moved or spread, so that charge's energies and levels include a rearrangement, which the bare defect's may lack. ", "In HSE06's charge +2 and +1 the passivated vacancy has moved or spread, by the test that the bare one has. Such a charge's energies and levels include that rearrangement.", "Where a charge has rebonded, that goes into its binding and reaction energies too.", "Bare: In r²SCAN the search found a lower electronic state for charge −2, whose energy is given without a relaxation of its own.", "Bare: In HSE06's charge +2 every held start rebonded, so that the defect left the site at which it was made, or spread into the glass. A level to a charge that stayed includes that rearrangement, which needn't be undone when the carrier returns.", "Bare: In charge +2 the atoms ended in different forms in HSE06 and r²SCAN, so part of their difference is one of structure.", "Bare: At a level outside the gap of monoclinic HfO₂, one of the two charges would in time give its carrier to those bands. It stays at the defect here, since this thin cell's gap is wider or its own atoms hold it.", "With the passivant: In HSE06's charge +6, +5, +4 and +3 every held start rebonded, so that the defect left the site at which it was made, or spread into the glass. A level to a charge that stayed includes that rearrangement, which needn't be undone when the carrier returns.", "With the passivant: In HSE06 these atoms have left their sites in the clean stack, by up to 2.6 Å: in charge +2 and +1, S268 and O149. The energies and levels of such a charge include that rearrangement.", "With the passivant: The defect may have further levels in its own layer's wider gap, since a charge whose orbital lies in the bands of monoclinic HfO₂ can't be kept on it here.", "With the passivant: In charge +6 it lies 1.7 Å into the amorphous SiO₂ from interface 1, monoclinic HfO₂(001) under amorphous SiO₂.", "With the passivant: In charge +5 it lies 0.9 Å into the amorphous SiO₂ from interface 1, monoclinic HfO₂(001) under amorphous SiO₂.", "With the passivant: In charge +4 it lies 2.2 Å into the amorphous SiO₂ from interface 1, monoclinic HfO₂(001) under amorphous SiO₂.", "With the passivant: In charge +3 it lies 1.9 Å into the amorphous SiO₂ from interface 1, monoclinic HfO₂(001) under amorphous SiO₂."], "conventions": "Edges, levels and orbitals count from each functional's own valence edge of monoclinic HfO₂, where that layer comes nearest to the bare defect. A built-in field makes that edge vary with depth, which moves any energy that changes the charge. A binding energy is what it takes to remove the passivant, and a reaction energy is negative where passivation gives energy off. A solid element has its r²SCAN structure, a dense k-mesh, and no spin unless it's Cr, Mn, Fe, Co or Ni. An energy at an edge or at mid-gap has the Fermi level there in monoclinic HfO₂, and each defect in its lowest held charge. Atoms keep their numbers in the clean stack, added ones follow those, and z runs across the layers. Each near atom is at its periodic image nearest the defect, so a bond may cross the cell's edge. An IAO charge is an atom's charge in our DFT code's intrinsic atomic orbitals.", "band_edges_eV": {"HSE06": {"monoclinic HfO₂": {"valence": 0.0, "conduction": 5.68}, "amorphous SiO₂": {"valence": -0.54, "conduction": 6.93}}, "HISS": {"monoclinic HfO₂": {"valence": 0.0, "conduction": 6.51}, "amorphous SiO₂": {"valence": -0.62, "conduction": 7.92}}, "TASK": {"monoclinic HfO₂": {"valence": 0.0, "conduction": 5.51}, "amorphous SiO₂": {"valence": -0.47, "conduction": 8.03}}, "r²SCAN": {"monoclinic HfO₂": {"valence": 0.0, "conduction": 4.58}, "amorphous SiO₂": {"valence": -0.45, "conduction": 5.92}}, "G₀W₀ from HSE06, in the bulk crystal, on HSE06's scale, with no like correction to the defect's levels": {"known_error": "G₀W₀'s edges aren't shown to be better than the hybrids'. It has no vertex terms or vibrations, its gap of Si is 1.41 eV, or 26% over the 1.12 measured at room temperature, and a start from r²SCAN made seven crystals' gaps 6 to 15% narrower.", "monoclinic HfO₂": {"valence": -0.84, "conduction": 5.76}}}, "binding_energy_eV": {"against a free S atom": {"with both in charge +2": {"HSE06": 0.74, "HISS": 0.78}, "with both in charge +1": {"HSE06": 4.18, "HISS": 4.33, "r²SCAN": 4.41}, "with both in charge 0": {"HSE06": 4.92, "HISS": 5.06, "r²SCAN": 5.18}, "at the valence edge": {"HSE06": 6.63, "HISS": 8.34}, "at mid-gap": {"HSE06": 1.54, "HISS": 1.21}, "at the conduction edge": {"HSE06": 4.45, "HISS": 4.34, "r²SCAN": 5.07}}}, "reaction_energy_at_mid-gap_eV": {"exchanging atoms with orthorhombic S₈": {"HSE06": 1.31, "HISS": 1.48}, "from H₂S, giving off H₂": {"HSE06": 1.73, "HISS": 1.98}}, "effect on the gap of monoclinic HfO₂": {"bare, it has a deep level in the gap, with a charge that has rebonded; with the passivant, it has a deep level in the gap, with a charge that has rebonded, but in charge +6 and +4 the passivant has left the vacancy, though the search didn't reach charge +8, which may be lower": ["HSE06", "HISS", "TASK", "r²SCAN"]}, "lowest_held_charges_as_the_Fermi_level_rises_through_that_gap": {"bare": {"HSE06": ["+2", "0", "−1", "−2"], "HISS": ["+2", "0", "−1", "−2"], "TASK": ["+2", "0", "−1"], "r²SCAN": ["+2", "0", "−1"]}, "passivated": {"HSE06": ["+6", "+4", "+2", "0"], "HISS": ["+6", "+4", "+2", "0"], "TASK": ["+6", "+4", "0"], "r²SCAN": ["+6", "+4", "+2", "0"]}}, "charge_transition_levels_eV": {"bare": {"+2/+1, which are never the lowest together in HSE06": {"HSE06": 6.41, "HISS": 7.07, "TASK": 6.78}, "+2/0": {"HSE06": 4.53, "HISS": 5.18, "TASK": 4.62, "r²SCAN": 3.39}, "+1/0, which are never the lowest together in HSE06": {"HSE06": 2.66, "HISS": 3.29, "TASK": 2.47, "r²SCAN": 1.97}, "0/−1": {"HSE06": 5.32, "HISS": 6.02, "TASK": 4.92, "r²SCAN": 4.47}, "−1/−2": {"HSE06": 5.57, "HISS": 6.29, "TASK": 5.62, "r²SCAN": 4.79}}, "passivated": {"+6/+5, which are never the lowest together in HSE06": {"HSE06": 0.93, "HISS": 1.19, "TASK": 1.13, "r²SCAN": 0.12}, "+6/+4": {"HSE06": 0.85, "HISS": 1.19, "TASK": 0.4, "r²SCAN": 0.05}, "+5/+4, which are never the lowest together in HSE06": {"HSE06": 0.78, "HISS": 1.19, "TASK": -0.32, "r²SCAN": -0.02}, "+4/+3, which are never the lowest together in HSE06": {"HSE06": 2.35, "HISS": 2.82, "TASK": 2.17, "r²SCAN": 1.64}, "+4/+2": {"HSE06": 2.09, "HISS": 2.59, "TASK": 1.98, "r²SCAN": 1.36}, "+3/+2, which are never the lowest together in HSE06": {"HSE06": 1.83, "HISS": 2.35, "TASK": 1.8, "r²SCAN": 1.07}, "+2/+1, which are never the lowest together in HSE06": {"HSE06": 2.97, "HISS": 3.53, "TASK": 2.42, "r²SCAN": 2.07}, "+2/0": {"HSE06": 2.44, "HISS": 3.04, "TASK": 1.69, "r²SCAN": 1.63}, "+1/0, which are never the lowest together in HSE06": {"HSE06": 1.92, "HISS": 2.56, "TASK": 0.96, "r²SCAN": 1.2}}}, "agreement_of_the_functionals": {"spread_of_the_binding_energy_at_mid-gap": "1.78 eV, or 116% of HSE06's binding energy", "all_give_the_reaction_with_the_elements_one_sign": false}, "bare_at_mid-gap_in_HSE06": [{"charge": "+2", "net_spin_moment_mu_B": 0, "atoms": [{"atom": "Si152", "bonds_angstrom": {"O145": 1.59, "O237": 1.622, "O265": 1.639, "O233": 1.662}, "bond_angles_degrees": [96.3, 103.7, 104.7, 109.6, 114.4, 124.2], "iao_charge": 1.78, "iao_charge_in_the_clean_stack": 1.76}, {"atom": "Hf46", "bonds_angstrom": {"O249": 1.921, "O145": 2.011, "O122": 2.026, "O149": 2.136, "O118": 2.19, "O106": 2.344}, "iao_charge": 1.57, "iao_charge_in_the_clean_stack": 1.56}, {"atom": "Hf41", "bonds_angstrom": {"O105": 2.038, "O130": 2.073, "O94": 2.085, "O138": 2.133, "O116": 2.18, "O233": 2.251, "O265": 2.477}, "iao_charge": 1.59, "iao_charge_in_the_clean_stack": 1.59}, {"atom": "Hf36", "bonds_angstrom": {"O88": 1.98, "O92": 2.051, "O73": 2.083, "O106": 2.09, "O122": 2.116, "O62": 2.199}, "iao_charge": 1.53, "iao_charge_in_the_clean_stack": 1.55}, {"atom": "O117", "bonds_angstrom": {"Hf45": 2.076, "Hf47": 2.084, "Hf31": 2.449}, "bond_angles_degrees": [99.1, 121.5, 125.5], "iao_charge": -0.84, "iao_charge_in_the_clean_stack": -0.84}, {"atom": "O145", "bonds_angstrom": {"Si152": 1.59, "Hf46": 2.011}, "bond_angles_degrees": [142.3], "iao_charge": -0.86, "iao_charge_in_the_clean_stack": -0.86}, {"atom": "Hf42", "bonds_angstrom": {"O241": 1.92, "O122": 1.976, "O92": 2.052, "O244": 2.078, "O114": 2.144, "O109": 2.317}, "iao_charge": 1.52, "iao_charge_in_the_clean_stack": 1.53}, {"atom": "O233", "bonds_angstrom": {"Si152": 1.662, "Hf48": 2.119, "Hf41": 2.251}, "bond_angles_degrees": [102.4, 105.5, 143.0], "iao_charge": -0.87, "iao_charge_in_the_clean_stack": -0.86}], "distances_across_the_defect_angstrom": {"Si152–Hf41": 3.07, "Si152–Hf46": 3.41, "Hf46–Hf41": 4.19}, "new_bonds_angstrom": {"Hf41–O138": 2.13, "Hf41–O233": 2.25, "Hf46–O145": 2.01, "Hf48–O244": 2.27, "Si152–O265": 1.64}, "broken_bonds_angstrom": {"Hf36–O117": 2.85, "Hf41–O145": 3.65, "Hf42–O233": 4.14, "Hf45–O138": 4.01, "Hf47–O265": 4.68, "Hf48–O145": 3.96, "Hf49–O244": 3.57}, "largest_move_of_a_host_atom_angstrom": {"within 5 Å": 3.01, "beyond": 0.58}, "included_correction_for_periodic_images_eV": 0.22}], "passivated_in_HSE06": [{"charge": "+6", "net_spin_moment_mu_B": 0, "atoms": [{"atom": "S268", "bonds_angstrom": {"O266": 1.408, "O130": 1.501}, "bond_angles_degrees": [114.3], "iao_charge": 1.64}, {"atom": "Hf26", "bonds_angstrom": {"O59": 2.002, "O63": 2.021, "O58": 2.116, "O62": 2.12, "O78": 2.171, "O75": 2.189}, "iao_charge": 1.56, "iao_charge_in_the_clean_stack": 1.55}, {"atom": "O88", "bonds_angstrom": {"Hf32": 2.077, "Hf36": 2.162, "Hf46": 2.259}, "bond_angles_degrees": [92.6, 116.5, 136.1], "iao_charge": -0.82, "iao_charge_in_the_clean_stack": -0.75}, {"atom": "Hf32", "bonds_angstrom": {"O61": 2.029, "O58": 2.046, "O88": 2.077, "O72": 2.118, "O109": 2.172, "O116": 2.198}, "iao_charge": 1.56, "iao_charge_in_the_clean_stack": 1.55}, {"atom": "O94", "bonds_angstrom": {"Hf41": 2.025, "Hf40": 2.122, "Hf46": 2.215}, "bond_angles_degrees": [103.6, 108.5, 145.8], "iao_charge": -0.8, "iao_charge_in_the_clean_stack": -0.78}, {"atom": "Hf40", "bonds_angstrom": {"O83": 1.981, "O78": 2.031, "O104": 2.049, "O94": 2.122, "O68": 2.148, "O118": 2.182}, "iao_charge": 1.54, "iao_charge_in_the_clean_stack": 1.55}, {"atom": "O130", "bonds_angstrom": {"S268": 1.501, "Hf50": 2.215}, "bond_angles_degrees": [137.1], "iao_charge": -0.79, "iao_charge_in_the_clean_stack": -0.76}, {"atom": "Hf41", "bonds_angstrom": {"O265": 2.019, "O94": 2.025, "O116": 2.058, "O145": 2.1, "O105": 2.164, "O149": 2.257}, "iao_charge": 1.59, "iao_charge_in_the_clean_stack": 1.59}], "new_bonds_angstrom": {"Hf41–O149": 2.26, "Hf44–O249": 2.43, "Hf45–O146": 2.75, "Hf46–O88": 2.26, "Hf46–O94": 2.22, "O130–S268": 1.5, "O149–Si152": 1.64, "Si161–O249": 1.61, "Si166–O245": 1.62, "O266–S268": 1.41}, "broken_bonds_angstrom": {"Hf26–O88": 2.84, "Hf32–O94": 3.04, "Hf40–O130": 4.38, "Hf41–O130": 3.05, "Hf44–O149": 4.56, "Hf45–O249": 3.87, "Hf50–O266": 3.71, "O149–Si161": 3.5, "Si166–O266": 4.14}, "largest_move_of_a_host_atom_angstrom": {"beyond": 0.97}, "localised_orbitals": [{"eV": 1.95, "spin": "both", "filling": 0.0, "share_on_the_near_atoms": 0.97, "largest_shares": {"S268": 0.5, "O266": 0.21, "O130": 0.13}}, {"eV": 3.26, "spin": "both", "filling": 0.0, "share_on_the_near_atoms": 0.66, "largest_shares": {"Hf50": 0.43, "O130": 0.08}}], "included_correction_for_periodic_images_eV": 1.78}, {"charge": "+5", "net_spin_moment_mu_B": 1, "atoms": [{"atom": "S268", "bonds_angstrom": {"O266": 1.48, "O130": 1.638}, "bond_angles_degrees": [99.0], "iao_charge": 1.21}, {"atom": "O266", "bonds_angstrom": {"S268": 1.48, "Hf50": 2.343}, "bond_angles_degrees": [96.0], "iao_charge": -0.69, "iao_charge_in_the_clean_stack": -0.83}, {"atom": "Hf40", "bonds_angstrom": {"O83": 1.976, "O78": 2.019, "O104": 2.059, "O68": 2.136, "O118": 2.163, "O94": 2.22}, "iao_charge": 1.55, "iao_charge_in_the_clean_stack": 1.55}, {"atom": "O130", "bonds_angstrom": {"S268": 1.638, "Hf50": 2.199, "Hf41": 2.275}, "bond_angles_degrees": [97.1, 110.1, 145.6], "iao_charge": -0.77, "iao_charge_in_the_clean_stack": -0.76}, {"atom": "Hf44", "bonds_angstrom": {"O191": 1.897, "O121": 2.053, "O97": 2.059, "O118": 2.118, "O135": 2.166, "O104": 2.513, "O249": 2.534}, "iao_charge": 1.57, "iao_charge_in_the_clean_stack": 1.54}, {"atom": "O149", "bonds_angstrom": {"Si152": 1.639, "Hf46": 2.105, "Hf41": 2.307}, "bond_angles_degrees": [95.3, 102.8, 133.1], "iao_charge": -0.85, "iao_charge_in_the_clean_stack": -0.86}, {"atom": "Hf45", "bonds_angstrom": {"O98": 1.993, "O124": 2.029, "O255": 2.187, "O138": 2.204, "O117": 2.212, "O106": 2.214, "O146": 2.82}, "iao_charge": 1.65, "iao_charge_in_the_clean_stack": 1.57}, {"atom": "O249", "bonds_angstrom": {"Si161": 1.611, "Hf46": 2.014, "Hf44": 2.534}, "bond_angles_degrees": [100.3, 125.1, 132.1], "iao_charge": -0.83, "iao_charge_in_the_clean_stack": -0.71}], "new_bonds_angstrom": {"Hf41–O149": 2.31, "Hf44–O249": 2.53, "Hf45–O146": 2.82, "Hf46–O94": 2.19, "O130–S268": 1.64, "O149–Si152": 1.64, "Si161–O249": 1.61, "Si166–O245": 1.63, "O266–S268": 1.48}, "broken_bonds_angstrom": {"Hf40–O130": 3.37, "Hf44–O149": 4.59, "Hf45–O249": 3.9, "O149–Si161": 3.46, "Si166–O266": 3.36}, "largest_move_of_a_host_atom_angstrom": {"within 5 Å": 2.91, "beyond": 0.69}, "hirshfeld_spins": {"S268": 0.56, "O266": 0.26}, "hyperfine_couplings_MHz": [{"atom": "S268", "isotope": "S-33", "isotropic": 22.8, "principal_values": [-51.5, -44.0, 164.0]}, {"atom": "O266", "isotope": "O-17", "isotropic": -24.1, "principal_values": [-120.6, 23.9, 24.5]}, {"atom": "O130", "isotope": "O-17", "isotropic": -10.3, "principal_values": [-38.6, 3.7, 4.1]}, {"atom": "O265", "isotope": "O-17", "isotropic": -2.9, "principal_values": [-5.6, -1.6, -1.4]}], "localised_orbitals": [{"eV": -0.55, "spin": "up", "filling": 1.0, "share_on_the_near_atoms": 0.97, "largest_shares": {"S268": 0.53, "O266": 0.23, "O130": 0.12}}, {"eV": 2.33, "spin": "down", "filling": 0.0, "share_on_the_near_atoms": 0.97, "largest_shares": {"S268": 0.54, "O266": 0.22, "O130": 0.08}}, {"eV": 3.98, "spin": "up", "filling": 0.0, "share_on_the_near_atoms": 0.64, "largest_shares": {"Hf50": 0.29, "S268": 0.12, "O130": 0.1, "Hf40": 0.05}}, {"eV": 4.04, "spin": "down", "filling": 0.0, "share_on_the_near_atoms": 0.6, "largest_shares": {"Hf50": 0.3, "O130": 0.09, "S268": 0.09, "Hf40": 0.05}}], "included_correction_for_periodic_images_eV": 1.28}, {"charge": "+4", "net_spin_moment_mu_B": 2, "atoms": [{"atom": "S268", "bonds_angstrom": {"O266": 1.486}, "iao_charge": 0.84}, {"atom": "O266", "bonds_angstrom": {"S268": 1.486, "Hf50": 2.294}, "bond_angles_degrees": [146.1], "iao_charge": -0.63, "iao_charge_in_the_clean_stack": -0.83}, {"atom": "Hf44", "bonds_angstrom": {"O191": 1.907, "O121": 2.049, "O97": 2.051, "O118": 2.106, "O135": 2.141, "O104": 2.433, "O249": 2.577}, "iao_charge": 1.56, "iao_charge_in_the_clean_stack": 1.54}, {"atom": "O149", "bonds_angstrom": {"Si152": 1.644, "Hf46": 2.09, "Hf41": 2.314}, "bond_angles_degrees": [96.9, 101.4, 128.5], "iao_charge": -0.84, "iao_charge_in_the_clean_stack": -0.86}, {"atom": "Hf45", "bonds_angstrom": {"O98": 1.989, "O124": 2.03, "O255": 2.166, "O117": 2.189, "O138": 2.206, "O106": 2.245}, "iao_charge": 1.64, "iao_charge_in_the_clean_stack": 1.57}, {"atom": "O249", "bonds_angstrom": {"Si161": 1.597, "Hf46": 2.021, "Hf44": 2.577}, "bond_angles_degrees": [99.5, 126.6, 131.1], "iao_charge": -0.84, "iao_charge_in_the_clean_stack": -0.71}, {"atom": "Si161", "bonds_angstrom": {"O249": 1.597, "O267": 1.616, "O211": 1.629, "O146": 1.675}, "bond_angles_degrees": [105.0, 108.6, 109.2, 110.0, 110.9, 112.9], "iao_charge": 1.77, "iao_charge_in_the_clean_stack": 1.78}, {"atom": "Si166", "bonds_angstrom": {"O260": 1.612, "O265": 1.631, "O245": 1.641, "O138": 1.669}, "bond_angles_degrees": [95.3, 98.7, 99.2, 108.4, 117.6, 132.1], "iao_charge": 1.75, "iao_charge_in_the_clean_stack": 1.76}], "new_bonds_angstrom": {"Hf41–O149": 2.31, "Hf44–O249": 2.58, "Hf46–O94": 2.16, "O149–Si152": 1.64, "Si161–O249": 1.6, "Si166–O245": 1.64, "O266–S268": 1.49}, "broken_bonds_angstrom": {"Hf44–O149": 4.56, "Hf45–O249": 3.93, "O149–Si161": 3.49, "Si166–O266": 3.15}, "largest_move_of_a_host_atom_angstrom": {"within 5 Å": 2.83, "beyond": 0.64}, "hirshfeld_spins": {"S268": 1.37, "O266": 0.48}, "hyperfine_couplings_MHz": [{"atom": "S268", "isotope": "S-33", "isotropic": 5.8, "principal_values": [-73.3, 42.4, 48.2]}, {"atom": "O266", "isotope": "O-17", "isotropic": -26.5, "principal_values": [-55.0, -43.2, 18.6]}, {"atom": "O267", "isotope": "O-17", "isotropic": -6.0, "principal_values": [-8.1, -5.0]}, {"atom": "O142", "isotope": "O-17", "isotropic": -3.6, "principal_values": [-5.4, -2.6, -2.6]}], "localised_orbitals": [{"eV": -1.06, "spin": "up", "filling": 1.0, "share_on_the_near_atoms": 0.83, "largest_shares": {"S268": 0.54, "O266": 0.22}}, {"eV": -1.04, "spin": "up", "filling": 1.0, "share_on_the_near_atoms": 0.53, "largest_shares": {"S268": 0.34, "O266": 0.14}}, {"eV": -1.03, "spin": "up", "filling": 1.0, "share_on_the_near_atoms": 0.43, "largest_shares": {"S268": 0.28, "O266": 0.12}}, {"eV": 2.43, "spin": "down", "filling": 0.0, "share_on_the_near_atoms": 0.98, "largest_shares": {"S268": 0.67, "O266": 0.21}}, {"eV": 2.49, "spin": "down", "filling": 0.0, "share_on_the_near_atoms": 0.97, "largest_shares": {"S268": 0.67}}], "included_correction_for_periodic_images_eV": 1.02}, {"charge": "+3", "net_spin_moment_mu_B": 1, "atoms": [{"atom": "S268", "bonds_angstrom": {"O266": 1.597}, "iao_charge": 0.28}, {"atom": "Hf44", "bonds_angstrom": {"O191": 1.91, "O121": 2.044, "O97": 2.067, "O118": 2.107, "O135": 2.125, "O104": 2.399, "O249": 2.631}, "iao_charge": 1.56, "iao_charge_in_the_clean_stack": 1.54}, {"atom": "O149", "bonds_angstrom": {"Si152": 1.644, "Hf46": 2.077, "Hf41": 2.288}, "bond_angles_degrees": [97.7, 102.7, 129.5], "iao_charge": -0.83, "iao_charge_in_the_clean_stack": -0.86}, {"atom": "Hf45", "bonds_angstrom": {"O98": 1.994, "O124": 2.034, "O255": 2.132, "O117": 2.196, "O138": 2.196, "O106": 2.267}, "iao_charge": 1.64, "iao_charge_in_the_clean_stack": 1.57}, {"atom": "O249", "bonds_angstrom": {"Si161": 1.595, "Hf46": 2.009, "Hf44": 2.631}, "bond_angles_degrees": [98.6, 127.2, 132.2], "iao_charge": -0.84, "iao_charge_in_the_clean_stack": -0.71}, {"atom": "Si161", "bonds_angstrom": {"O249": 1.595, "O267": 1.609, "O211": 1.629, "O146": 1.682}, "bond_angles_degrees": [105.1, 108.0, 108.3, 109.0, 110.6, 115.4], "iao_charge": 1.77, "iao_charge_in_the_clean_stack": 1.78}, {"atom": "Si166", "bonds_angstrom": {"O260": 1.6, "O265": 1.634, "O245": 1.655, "O138": 1.671}, "bond_angles_degrees": [94.9, 97.4, 97.9, 107.3, 121.3, 131.3], "iao_charge": 1.76, "iao_charge_in_the_clean_stack": 1.76}, {"atom": "O266", "bonds_angstrom": {"S268": 1.597, "Hf50": 2.015}, "bond_angles_degrees": [138.9], "iao_charge": -0.68, "iao_charge_in_the_clean_stack": -0.83}], "new_bonds_angstrom": {"Hf41–O149": 2.29, "Hf44–O249": 2.63, "Hf46–O94": 2.17, "O149–Si152": 1.64, "Si161–O249": 1.59, "Si166–O245": 1.66, "O266–S268": 1.6}, "broken_bonds_angstrom": {"Hf44–O149": 4.55, "Hf45–O249": 3.89, "O149–Si161": 3.51}, "largest_move_of_a_host_atom_angstrom": {"within 5 Å": 2.84, "beyond": 0.65}, "hirshfeld_spins": {"S268": 0.75, "O266": 0.17}, "hyperfine_couplings_MHz": [{"atom": "S268", "isotope": "S-33", "isotropic": 5.8, "principal_values": [-76.3, -71.9, 165.8]}, {"atom": "O266", "isotope": "O-17", "isotropic": -18.4, "principal_values": [-76.3, 9.6, 11.4]}, {"atom": "Hf50", "isotope": "Hf-177", "isotropic": 2.6, "principal_values": [1.5, 1.8]}, {"atom": "O249", "isotope": "O-17", "isotropic": -2.3, "principal_values": [-3.9, -1.6, -1.5]}], "localised_orbitals": [{"eV": 0.9, "spin": "up", "filling": 1.0, "share_on_the_near_atoms": 0.97, "largest_shares": {"S268": 0.67, "O266": 0.23}}, {"eV": 1.87, "spin": "up", "filling": 1.0, "share_on_the_near_atoms": 0.98, "largest_shares": {"S268": 0.71, "O266": 0.17}}, {"eV": 2.16, "spin": "down", "filling": 1.0, "share_on_the_near_atoms": 0.98, "largest_shares": {"S268": 0.71, "O266": 0.16}}, {"eV": 4.05, "spin": "down", "filling": 0.0, "share_on_the_near_atoms": 0.95, "largest_shares": {"S268": 0.7, "O266": 0.15}}], "included_correction_for_periodic_images_eV": 0.45}, {"charge": "+2", "net_spin_moment_mu_B": 0, "atoms": [{"atom": "S268", "bonds_angstrom": {"O149": 1.75, "Hf41": 2.787}, "bond_angles_degrees": [98.4], "iao_charge": 0.05}, {"atom": "Hf44", "bonds_angstrom": {"O191": 1.925, "O121": 2.0, "O97": 2.073, "O118": 2.073, "O135": 2.154, "O104": 2.275}, "iao_charge": 1.53, "iao_charge_in_the_clean_stack": 1.54}, {"atom": "O149", "bonds_angstrom": {"Si152": 1.665, "S268": 1.75, "Hf46": 2.285}, "bond_angles_degrees": [79.6, 111.6, 125.7], "iao_charge": -0.72, "iao_charge_in_the_clean_stack": -0.86}, {"atom": "Si161", "bonds_angstrom": {"O211": 1.598, "O249": 1.602, "O267": 1.607, "O146": 1.661}, "bond_angles_degrees": [93.6, 106.7, 108.2, 109.4, 111.9, 126.0], "iao_charge": 1.77, "iao_charge_in_the_clean_stack": 1.78}], "new_bonds_angstrom": {"Hf41–S268": 2.79, "Hf45–O146": 2.54, "Hf46–O94": 2.3, "O133–Si171": 2.06, "O149–Si152": 1.66, "O149–S268": 1.75, "Si161–O249": 1.6}, "broken_bonds_angstrom": {"Hf44–O149": 4.86, "O149–Si161": 2.9}, "largest_move_of_a_host_atom_angstrom": {"within 5 Å": 2.55, "beyond": 1.27}, "localised_orbitals": [{"eV": -0.4, "spin": "both", "filling": 1.0, "share_on_the_near_atoms": 0.84, "largest_shares": {"S268": 0.52, "O266": 0.09}}, {"eV": -0.13, "spin": "both", "filling": 1.0, "share_on_the_near_atoms": 0.7, "largest_shares": {"S268": 0.41, "O149": 0.09, "O130": 0.06}}, {"eV": 4.89, "spin": "both", "filling": 0.0, "share_on_the_near_atoms": 0.88, "largest_shares": {"S268": 0.45, "O149": 0.18}}]}, {"charge": "+1", "net_spin_moment_mu_B": 1, "atoms": [{"atom": "S268", "bonds_angstrom": {"Hf46": 2.544, "Hf41": 2.756}, "bond_angles_degrees": [85.3], "iao_charge": -0.27}, {"atom": "Hf44", "bonds_angstrom": {"O191": 1.929, "O121": 2.03, "O97": 2.094, "O118": 2.094, "O135": 2.16, "O104": 2.24}, "iao_charge": 1.52, "iao_charge_in_the_clean_stack": 1.54}, {"atom": "O149", "bonds_angstrom": {"Si152": 1.592, "Hf46": 2.139}, "bond_angles_degrees": [125.6], "iao_charge": -0.84, "iao_charge_in_the_clean_stack": -0.86}, {"atom": "Si161", "bonds_angstrom": {"O211": 1.595, "O267": 1.609, "O249": 1.61, "O146": 1.666}, "bond_angles_degrees": [91.6, 105.1, 109.0, 110.3, 111.0, 127.4], "iao_charge": 1.78, "iao_charge_in_the_clean_stack": 1.78}], "new_bonds_angstrom": {"Hf41–S268": 2.76, "Hf45–O146": 2.61, "Hf46–O94": 2.49, "Hf46–S268": 2.54, "O149–Si152": 1.59, "Si161–O249": 1.61}, "broken_bonds_angstrom": {"Hf44–O149": 4.89, "O149–Si161": 2.72}, "largest_move_of_a_host_atom_angstrom": {"within 5 Å": 2.6, "beyond": 1.32}, "hirshfeld_spins": {"S268": 0.63, "O149": 0.17}, "hyperfine_couplings_MHz": [{"atom": "S268", "isotope": "S-33", "isotropic": 23.7, "principal_values": [-49.5, -48.1, 168.9]}, {"atom": "O149", "isotope": "O-17", "isotropic": -88.8, "principal_values": [-150.2, -58.4, -57.9]}, {"atom": "O130", "isotope": "O-17", "isotropic": -21.4, "principal_values": [-45.2, -9.5, -9.4]}, {"atom": "O266", "isotope": "O-17", "isotropic": -10.0, "principal_values": [-18.0, -6.0, -5.9]}], "localised_orbitals": [{"eV": 0.28, "spin": "down", "filling": 1.0, "share_on_the_near_atoms": 0.9, "largest_shares": {"S268": 0.59}}, {"eV": 0.35, "spin": "up", "filling": 1.0, "share_on_the_near_atoms": 0.88, "largest_shares": {"S268": 0.55, "O266": 0.12}}, {"eV": 0.63, "spin": "down", "filling": 1.0, "share_on_the_near_atoms": 0.9, "largest_shares": {"S268": 0.56, "O266": 0.11}}, {"eV": 1.2, "spin": "up", "filling": 1.0, "share_on_the_near_atoms": 0.94, "largest_shares": {"S268": 0.53, "O149": 0.2, "O130": 0.08}}, {"eV": 3.77, "spin": "down", "filling": 0.0, "share_on_the_near_atoms": 0.95, "largest_shares": {"S268": 0.57, "O149": 0.16}}], "included_correction_for_periodic_images_eV": 0.05}, {"charge": "0", "net_spin_moment_mu_B": 0, "atoms": [{"atom": "S268", "bonds_angstrom": {"Si152": 2.051, "Hf46": 2.623, "Hf41": 2.631}, "bond_angles_degrees": [82.5, 103.7, 110.2], "iao_charge": -0.46}], "new_bonds_angstrom": {"Hf41–S268": 2.63, "Hf46–S268": 2.62, "Si152–S268": 2.05}, "largest_move_of_a_host_atom_angstrom": {"within 5 Å": 0.35, "beyond": 0.31}, "localised_orbitals": [{"spin": "both", "filling": 1.0, "share_on_the_near_atoms": 0.69, "largest_shares": {"S268": 0.39, "O266": 0.1, "O255": 0.06}}, {"eV": 0.59, "spin": "both", "filling": 1.0, "share_on_the_near_atoms": 0.77, "largest_shares": {"S268": 0.39, "O149": 0.18, "O191": 0.12, "O145": 0.08}}], "included_correction_for_periodic_images_eV": 0.0, "near_atoms_angstrom": {"S268": [0.0, 0.0, 0.0], "Si152": [-1.98, -0.08, 0.54], "Hf46": [0.62, -2.07, -1.49], "Hf41": [-0.9, 1.77, -1.73], "O149": [2.21, -1.47, -0.2], "O145": [-2.57, 1.22, -0.23], "O237": [-2.14, -0.06, 2.15], "O233": [-2.85, -1.19, -0.36], "O130": [1.15, 2.05, -2.11], "O211": [0.61, -2.56, 1.76], "O265": [-0.79, 3.08, -0.22], "Si161": [2.12, -2.33, 1.15], "O266": [1.81, 2.82, 0.34], "O118": [1.86, -0.95, -2.76], "O94": [-0.45, 0.52, -3.4], "O122": [-1.21, -2.51, -2.14], "Si166": [0.48, 3.64, 0.64]}}], "higher_forms_with_the_passivant": {"charge +6": {"r²SCAN": [{"eV_higher": 0.37, "net_spin_moment_mu_B": 0, "new_bonds_angstrom": {"Hf41–O149": 2.3, "Hf44–O249": 2.52, "Hf45–O146": 2.8, "Hf46–O94": 2.21, "O130–S268": 1.62, "O149–Si152": 1.64, "Si161–O249": 1.61, "Si166–O245": 1.64, "O265–S268": 1.7, "O266–S268": 1.47}, "broken_bonds_angstrom": {"Hf40–O130": 3.18, "Hf44–O149": 4.58, "Hf45–O249": 3.92, "Hf47–O265": 3.35, "O149–Si161": 3.48, "Si166–O266": 2.92}}]}, "charge +4": {"r²SCAN": [{"eV_higher": 1.12, "net_spin_moment_mu_B": 0, "new_bonds_angstrom": {"Hf41–O149": 2.35, "Hf44–O249": 2.52, "Hf45–O146": 2.8, "Hf46–O94": 2.2, "O130–S268": 1.77, "O149–Si152": 1.64, "Si161–O249": 1.6, "Si166–O245": 1.64, "O266–S268": 1.57}, "broken_bonds_angstrom": {"Hf40–O130": 2.9, "Hf44–O149": 4.57, "Hf45–O249": 3.82, "O149–Si161": 3.4, "Si166–O266": 2.88}}]}, "charge +3": {"HSE06": [{"eV_higher": 0.13, "net_spin_moment_mu_B": 1, "new_bonds_angstrom": {"Hf41–O149": 2.43, "Hf41–S268": 2.82, "Hf44–O249": 2.6, "Hf46–O94": 2.17, "O149–Si152": 1.62, "Si161–O249": 1.6, "Si166–O245": 1.63, "O266–S268": 1.56}, "broken_bonds_angstrom": {"Hf44–O149": 4.63, "Hf45–O249": 3.87, "O149–Si161": 3.36, "Si166–O266": 3.03}}], "r²SCAN": [{"eV_higher": 0.1, "net_spin_moment_mu_B": 1, "new_bonds_angstrom": {"Hf41–O149": 2.44, "Hf41–S268": 2.82, "Hf44–O249": 2.54, "Hf46–O94": 2.16, "O149–Si152": 1.62, "Si161–O249": 1.6, "Si166–O245": 1.63, "O266–S268": 1.57}, "broken_bonds_angstrom": {"Hf44–O149": 4.6, "Hf45–O249": 3.88, "O149–Si161": 3.34, "Si166–O266": 3.02}}]}, "charge +2": {"r²SCAN": [{"eV_higher": 0.17, "net_spin_moment_mu_B": 0, "new_bonds_angstrom": {"Hf41–S268": 2.74, "Hf45–O146": 2.51, "Hf46–O94": 2.31, "O133–Si171": 1.99, "O149–Si152": 1.62, "Si161–O249": 1.6, "O266–S268": 1.87}, "broken_bonds_angstrom": {"Hf44–O149": 4.71, "O149–Si161": 2.88}}, {"eV_higher": 0.94, "net_spin_moment_mu_B": 0, "new_bonds_angstrom": {"Hf45–O146": 2.54, "Hf46–O94": 2.3, "O133–Si171": 2.05, "O149–S268": 1.66, "Si152–S268": 2.18, "Si161–O249": 1.67}, "broken_bonds_angstrom": {"Hf44–O149": 3.73}}, {"eV_higher": 1.6, "net_spin_moment_mu_B": 0, "new_bonds_angstrom": {"Hf46–O233": 2.11, "Hf48–O244": 2.3, "O133–Si171": 1.96, "O149–S268": 1.76, "Si152–S268": 2.23}, "broken_bonds_angstrom": {"Hf42–O233": 3.18, "Hf48–O233": 3.92, "Hf49–O244": 3.53}}, {"eV_higher": 1.71, "net_spin_moment_mu_B": 0, "new_bonds_angstrom": {"Hf41–S268": 3.04, "O149–S268": 1.7, "Si152–S268": 2.2}, "broken_bonds_angstrom": {"Hf44–O149": 3.35}}]}, "charge +1": {"r²SCAN": [{"eV_higher": 0.48, "net_spin_moment_mu_B": 1, "new_bonds_angstrom": {"Hf41–S268": 2.83, "Hf46–O233": 2.1, "Hf48–O244": 2.27, "O133–Si171": 1.94, "Si152–S268": 2.1}, "broken_bonds_angstrom": {"Hf42–O233": 3.37, "Hf48–O233": 3.95, "Hf49–O244": 3.57}}, {"eV_higher": 0.63, "net_spin_moment_mu_B": 1, "new_bonds_angstrom": {"Hf41–S268": 2.77, "Hf46–S268": 2.72, "Si152–S268": 2.11}}]}, "charge 0": {"r²SCAN": [{"eV_higher": 0.57, "net_spin_moment_mu_B": 0, "new_bonds_angstrom": {"Hf41–S268": 2.61, "Hf46–O233": 2.21, "Hf46–S268": 2.68, "Hf48–O244": 2.28, "O133–Si171": 1.92, "Si152–S268": 2.07}, "broken_bonds_angstrom": {"Hf48–O233": 3.72, "Hf49–O244": 3.41}}, {"eV_higher": 0.73, "net_spin_moment_mu_B": 0, "new_bonds_angstrom": {"Hf41–S268": 2.55, "Hf46–S268": 2.59, "Si152–O265": 1.7, "Si152–S268": 2.1, "Si189–O233": 1.82}, "broken_bonds_angstrom": {"Hf41–O145": 3.07, "Hf47–O265": 3.16, "Si152–O233": 3.28}}]}}, "run_times": ["r²SCAN relaxation in our DFT code, 52 runs (266 to 267 atoms): 122 to 3,710 s each on 16 vCPUs (AMD EPYC, AMD EPYC 9755, Intel Xeon, Intel Xeon 6975P-C).", "search of the defect's forms with the learned potential PET-MAD, 4 runs (266 to 267 atoms): 261 to 390 s each on 16 vCPUs (AMD EPYC, Intel Xeon).", "r²SCAN single point with a search for lower states in our DFT code, 9 runs (266 to 267 atoms): 174 to 1,080 s each on 32 vCPUs (AMD EPYC, Intel Xeon).", "r²SCAN rough single points on the proposed forms in our DFT code, 6 runs (266 to 267 atoms): 83 to 240 s each on 16 vCPUs (AMD EPYC, AMD EPYC 9R45, Intel Xeon 6975P-C).", "relaxations with a learned potential, and not DFT, 16 runs (266 to 267 atoms): 7 to 18 s each on one shared H100.", "HSE06 relaxation in our DFT code, 5 runs (267 atoms): 377 to 4,165 s each on 32 vCPUs (AMD EPYC, Intel Xeon).", "HSE06 single point with a search for lower states in our DFT code, 5 runs (266 to 267 atoms): 61 to 228 s each on one H200.", "HSE06 relaxation in our DFT code, 3 runs (266 atoms): 27 to 49 s each on one H200.", "HSE06 relaxation in our DFT code, 10 runs (266 to 267 atoms): 26 to 90 s each on one H100.", "HSE06 single point with a search for lower states in our DFT code, 6 runs (266 to 267 atoms): 67 to 176 s each on one H100.", "HSE06 single point with a search for lower states in our DFT code, 3 runs (267 atoms): 1,456 to 4,107 s each on 32 vCPUs (AMD EPYC, Intel Xeon).", "r²SCAN relaxation in our DFT code, 20 runs (267 atoms): 18 to 45 s each on one H100.", "r²SCAN single point with a search for lower states in our DFT code, 5 runs (267 atoms): 20 to 57 s each on one H100.", "HISS single point with a search for lower states in our DFT code, 4 runs (266 to 267 atoms): 80 to 98 s each on one H200.", "HISS single point with a search for lower states in our DFT code, 6 runs (266 to 267 atoms): 76 to 277 s each on one H100.", "TASK single point with a search for lower states in our DFT code, 8 runs (266 to 267 atoms): 203 to 1,218 s each on 32 vCPUs (AMD EPYC, Intel Xeon).", "TASK single point with a search for lower states in our DFT code (267 atoms): 20 s on one H200.", "HISS single point with a search for lower states in our DFT code, 3 runs (267 atoms): 1,278 to 2,075 s each on 32 vCPUs (AMD EPYC).", "TASK single point with a search for lower states in our DFT code, 4 runs (267 atoms): 19 to 57 s each on one H100."]}